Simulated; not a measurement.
{"series": "Hyperfine couplings: single H atoms in oxygen vacancies in amorphous In–Ga–Zn oxide (In:Ga:Zn = 4:1:1)", "what_changes": "the site", "about": "These values are gathered from the members' own records, and the series may have further members that aren't given here. A pair of members is compared in the methods that have both. The methods disagree on it if two put it in opposite orders, each by more than any stated margin, and it's otherwise too close to tell if one is within that margin. Signs are counted likewise. A percentage is null where the mean size is within the margin. Agreement between methods doesn't show that they're right.", "quantities": [{"quantity": "the standard deviation of the whole ESR pattern at charge 0 (with one electron trapped on metals), in mT", "methods_and_checks": ["Plane-wave PAW DFT in VASP 6.6.1, with the potentials In_d, Ga_d_GW, Zn, O and H, at 450 eV, in a periodic amorphous cell of about 72 metal atoms, made self-consistent at the one k-point (¼, ¼, ¼). Each run begins with a rough one in PBEsol, which in a charged cell gives a BRMIX warning, as it starts from neutral atoms. Every run is a single point at a structure that r²SCAN relaxed in our DFT code, in a cell that a learned potential had quenched. A defect's structure is a minimum from a search about one site. It needn't be the lowest there, nor its charge the stable one. The cell has one defect for about 100 O, and a uniform background cancels any charge. Its O are matched to the perfect film's by the least movement, which also names any vacant site, and a distance from the defect is from the nearest of that site and its H. r²SCAN and LAK are meta-GGAs, and HSE06 is a screened hybrid. A hyperfine coupling, as ESR or ENDOR sees it, is between the cell's one unpaired electron and a nucleus, with the atoms at rest, scalar relativity and no spin–orbit coupling. It has an isotropic (Fermi contact) part and a dipolar one, and its principal values include both. The core's polarisation is included for O, and left out for the metals. The nuclear g-factors are 5.586 for ¹H, −0.758 for ¹⁷O, 1.231 for ¹¹⁵In, 1.344 for ⁶⁹Ga and 0.350 for ⁶⁷Zn, from PySCF's table. An atom's spin is that within its own sphere, so the atoms' spins add up to less than one, and H's small sphere holds only about 37% of a neutral H atom's. The spread is the share of the atoms over which the spin lies, by the participation ratio of their spins' sizes. The pattern's standard deviation is that in field of all the ESR lines together, resolved splittings included, from the couplings of all the cell's In, Ga and H, taken as those isotopes, over all directions, at a g of 2 and in a much greater field. It isn't one line's width, and where one nucleus gives most of it, ESR may see separate lines. In, Ga and Zn count as bonded to O within 2.65, 2.35 and 2.5 Å, and to H within 2.45, 2.2 and 2.25, and H to O within 1.3. Such a form is almost never the stable one, and many sites have none. Of about 2,100, 99% lay over the mean of the two neighbouring charges in HSE06, and a neutral H atom by 1.7 to 3.2 eV. In eight small radicals in r²SCAN, each element's largest principal values were on average within 3% of those of PySCF with all electrons. In another, whose spin lies in a p orbital of O, r²SCAN's isotropic part there was 50% too large, and HSE06's 4%. At a Zn with spin in its d shell, the core's term that is left out can exceed the isotropic coupling. In six defects' cells in r²SCAN, four k-points moved the largest isotropic coupling by at most 3%, though in three the gap closed, so a larger cell, which wasn't tried, might not hold the electron so. LAK's and HSE06's values are at r²SCAN's structure, and would differ at their own. No second code has repeated a film. Against the largest principal values at ten nuclei, of interstitial Zn in ZnSe, H in CaF₂, muonium in MgO and the radicals ZnH, GaO and InO, HSE06's median miss was 5%, with eight within 30%, which passes our bars of 15% and three quarters. r²SCAN's was 5%, and LAK's 6%. But the only Ga and In among them, in GaO and InO, were 46 and 68% too small in HSE06, 30 and 44% in r²SCAN, and 10 and 12% in LAK. We found no measured coupling of a vacancy, or in a film."], "members": [{"member": "cell 1, site 140", "note": "Its form relaxes to another structure in HSE06.", "r²SCAN": 355.0, "LAK": 367.3, "HSE06": 380.3}, {"member": "cell 3, site 165", "note": "Its form is shallow in r²SCAN, and may ionise in a larger cell.", "r²SCAN": 243.0, "LAK": 238.9, "HSE06": 258.3}, {"member": "cell 3, site 84", "r²SCAN": 81.3, "LAK": 81.6, "HSE06": 82.7}, {"member": "cell 4, site 133", "note": "Its form lies over another that a wider search found at its site."}, {"note": "Its form is shallow in r²SCAN, and may ionise in a larger cell.", "r²SCAN": 291.6, "LAK": 307.3, "HSE06": 319.4}, {"member": "cell 4, site 168", "note": "Its form is shallow in r²SCAN, and may ionise in a larger cell. Its form lies over another that a wider search found at its site.", "r²SCAN": 155.1, "LAK": 153.9, "HSE06": 177.9}, {"member": "cell 4, site 98", "note": "Its form is shallow in r²SCAN, and may ionise in a larger cell. Its form relaxes to another structure in HSE06, and ionises."}, {"member": "cell 5, site 103", "note": "Its form is a separate and much higher structure. Its form relaxes to another structure in HSE06."}, {"member": "cell 7, site 106", "note": "Its form is shallow in r²SCAN, and may ionise in a larger cell. Its form lies over another that a wider search found at its site. Its form is a separate and much higher structure. Its form relaxes to another structure in HSE06.", "r²SCAN": 84.8, "LAK": 89.8, "HSE06": 87.3}, {"member": "cell 7, site 164", "note": "Its form is shallow in r²SCAN, and may ionise in a larger cell.", "r²SCAN": 114.6, "LAK": 106.7, "HSE06": 124.8}]}, {"quantity": "¹H's isotropic coupling at an H that isn't a hydroxyl's at charge 0 (with one electron trapped on metals), in MHz", "methods_and_checks": ["Plane-wave PAW DFT in VASP 6.6.1, with the potentials In_d, Ga_d_GW, Zn, O and H, at 450 eV, in a periodic amorphous cell of about 72 metal atoms, made self-consistent at the one k-point (¼, ¼, ¼). Each run begins with a rough one in PBEsol, which in a charged cell gives a BRMIX warning, as it starts from neutral atoms. Every run is a single point at a structure that r²SCAN relaxed in our DFT code, in a cell that a learned potential had quenched. A defect's structure is a minimum from a search about one site. It needn't be the lowest there, nor its charge the stable one. The cell has one defect for about 100 O, and a uniform background cancels any charge. Its O are matched to the perfect film's by the least movement, which also names any vacant site, and a distance from the defect is from the nearest of that site and its H. r²SCAN and LAK are meta-GGAs, and HSE06 is a screened hybrid. A hyperfine coupling, as ESR or ENDOR sees it, is between the cell's one unpaired electron and a nucleus, with the atoms at rest, scalar relativity and no spin–orbit coupling. It has an isotropic (Fermi contact) part and a dipolar one, and its principal values include both. The core's polarisation is included for O, and left out for the metals. The nuclear g-factors are 5.586 for ¹H, −0.758 for ¹⁷O, 1.231 for ¹¹⁵In, 1.344 for ⁶⁹Ga and 0.350 for ⁶⁷Zn, from PySCF's table. An atom's spin is that within its own sphere, so the atoms' spins add up to less than one, and H's small sphere holds only about 37% of a neutral H atom's. The spread is the share of the atoms over which the spin lies, by the participation ratio of their spins' sizes. The pattern's standard deviation is that in field of all the ESR lines together, resolved splittings included, from the couplings of all the cell's In, Ga and H, taken as those isotopes, over all directions, at a g of 2 and in a much greater field. It isn't one line's width, and where one nucleus gives most of it, ESR may see separate lines. In, Ga and Zn count as bonded to O within 2.65, 2.35 and 2.5 Å, and to H within 2.45, 2.2 and 2.25, and H to O within 1.3. Such a form is almost never the stable one, and many sites have none. Of about 2,100, 99% lay over the mean of the two neighbouring charges in HSE06, and a neutral H atom by 1.7 to 3.2 eV. In eight small radicals in r²SCAN, each element's largest principal values were on average within 3% of those of PySCF with all electrons. In another, whose spin lies in a p orbital of O, r²SCAN's isotropic part there was 50% too large, and HSE06's 4%. At a Zn with spin in its d shell, the core's term that is left out can exceed the isotropic coupling. In six defects' cells in r²SCAN, four k-points moved the largest isotropic coupling by at most 3%, though in three the gap closed, so a larger cell, which wasn't tried, might not hold the electron so. LAK's and HSE06's values are at r²SCAN's structure, and would differ at their own. No second code has repeated a film. Against the largest principal values at ten nuclei, of interstitial Zn in ZnSe, H in CaF₂, muonium in MgO and the radicals ZnH, GaO and InO, HSE06's median miss was 5%, with eight within 30%, which passes our bars of 15% and three quarters. r²SCAN's was 5%, and LAK's 6%. But the only Ga and In among them, in GaO and InO, were 46 and 68% too small in HSE06, 30 and 44% in r²SCAN, and 10 and 12% in LAK. We found no measured coupling of a vacancy, or in a film."], "members": [{"note": "Its form relaxes to another structure in HSE06.", "r²SCAN": 9.0, "LAK": 7.0, "HSE06": 8.0}, {"note": "Its form is shallow in r²SCAN, and may ionise in a larger cell.", "LAK": 14.0, "HSE06": 14.0}, {"LAK": 51.0, "HSE06": 45.0}, {"note": "Its form lies over another that a wider search found at its site.", "r²SCAN": 9.0, "LAK": 7.0, "HSE06": 6.0}, {"note": "Its form is shallow in r²SCAN, and may ionise in a larger cell.", "r²SCAN": 31.0, "LAK": 26.0, "HSE06": 23.0}, {"note": "Its form is shallow in r²SCAN, and may ionise in a larger cell. Its form lies over another that a wider search found at its site.", "r²SCAN": 39.0, "LAK": 32.0, "HSE06": 33.0}, {"note": "Its form is shallow in r²SCAN, and may ionise in a larger cell. Its form relaxes to another structure in HSE06, and ionises."}, {"note": "Its form is a separate and much higher structure. Its form relaxes to another structure in HSE06."}, {"note": "Its form is shallow in r²SCAN, and may ionise in a larger cell. Its form lies over another that a wider search found at its site. Its form is a separate and much higher structure. Its form relaxes to another structure in HSE06.", "r²SCAN": 102.0, "HSE06": 91.0}, {"note": "Its form is shallow in r²SCAN, and may ionise in a larger cell.", "r²SCAN": 27.0, "LAK": 22.0, "HSE06": 20.0}]}, {"quantity": "¹¹⁵In's isotropic coupling at the metal with the most spin at charge 0 (with one electron trapped on metals), in MHz", "methods_and_checks": ["Plane-wave PAW DFT in VASP 6.6.1, with the potentials In_d, Ga_d_GW, Zn, O and H, at 450 eV, in a periodic amorphous cell of about 72 metal atoms, made self-consistent at the one k-point (¼, ¼, ¼). Each run begins with a rough one in PBEsol, which in a charged cell gives a BRMIX warning, as it starts from neutral atoms. Every run is a single point at a structure that r²SCAN relaxed in our DFT code, in a cell that a learned potential had quenched. A defect's structure is a minimum from a search about one site. It needn't be the lowest there, nor its charge the stable one. The cell has one defect for about 100 O, and a uniform background cancels any charge. Its O are matched to the perfect film's by the least movement, which also names any vacant site, and a distance from the defect is from the nearest of that site and its H. r²SCAN and LAK are meta-GGAs, and HSE06 is a screened hybrid. A hyperfine coupling, as ESR or ENDOR sees it, is between the cell's one unpaired electron and a nucleus, with the atoms at rest, scalar relativity and no spin–orbit coupling. It has an isotropic (Fermi contact) part and a dipolar one, and its principal values include both. The core's polarisation is included for O, and left out for the metals. The nuclear g-factors are 5.586 for ¹H, −0.758 for ¹⁷O, 1.231 for ¹¹⁵In, 1.344 for ⁶⁹Ga and 0.350 for ⁶⁷Zn, from PySCF's table. An atom's spin is that within its own sphere, so the atoms' spins add up to less than one, and H's small sphere holds only about 37% of a neutral H atom's. The spread is the share of the atoms over which the spin lies, by the participation ratio of their spins' sizes. The pattern's standard deviation is that in field of all the ESR lines together, resolved splittings included, from the couplings of all the cell's In, Ga and H, taken as those isotopes, over all directions, at a g of 2 and in a much greater field. It isn't one line's width, and where one nucleus gives most of it, ESR may see separate lines. In, Ga and Zn count as bonded to O within 2.65, 2.35 and 2.5 Å, and to H within 2.45, 2.2 and 2.25, and H to O within 1.3. Such a form is almost never the stable one, and many sites have none. Of about 2,100, 99% lay over the mean of the two neighbouring charges in HSE06, and a neutral H atom by 1.7 to 3.2 eV. In eight small radicals in r²SCAN, each element's largest principal values were on average within 3% of those of PySCF with all electrons. In another, whose spin lies in a p orbital of O, r²SCAN's isotropic part there was 50% too large, and HSE06's 4%. At a Zn with spin in its d shell, the core's term that is left out can exceed the isotropic coupling. In six defects' cells in r²SCAN, four k-points moved the largest isotropic coupling by at most 3%, though in three the gap closed, so a larger cell, which wasn't tried, might not hold the electron so. LAK's and HSE06's values are at r²SCAN's structure, and would differ at their own. No second code has repeated a film. Against the largest principal values at ten nuclei, of interstitial Zn in ZnSe, H in CaF₂, muonium in MgO and the radicals ZnH, GaO and InO, HSE06's median miss was 5%, with eight within 30%, which passes our bars of 15% and three quarters. r²SCAN's was 5%, and LAK's 6%. But the only Ga and In among them, in GaO and InO, were 46 and 68% too small in HSE06, 30 and 44% in r²SCAN, and 10 and 12% in LAK. We found no measured coupling of a vacancy, or in a film."], "members": [{"member": "cell 1, site 140, In 9 (3 O)", "note": "Its form relaxes to another structure in HSE06.", "r²SCAN": 3457.0, "LAK": 3576.0, "HSE06": 3703.0}, {"member": "cell 3, site 165, In 12 (4 O)", "note": "Its form is shallow in r²SCAN, and may ionise in a larger cell.", "r²SCAN": 1748.0, "LAK": 1760.0, "HSE06": 1840.0}, {"note": "Its form lies over another that a wider search found at its site."}, {"note": "Its form is shallow in r²SCAN, and may ionise in a larger cell.", "r²SCAN": 2784.0, "LAK": 2959.0, "HSE06": 3063.0}, {"member": "cell 4, site 168, In 0 (4 O and 1 H)", "note": "Its form is shallow in r²SCAN, and may ionise in a larger cell. Its form lies over another that a wider search found at its site.", "r²SCAN": 1502.0, "LAK": 1493.0, "HSE06": 1728.0}]}, {"quantity": "⁶⁹Ga's isotropic coupling at the metal with the most spin at charge 0 (with one electron trapped on metals), in MHz", "methods_and_checks": ["Plane-wave PAW DFT in VASP 6.6.1, with the potentials In_d, Ga_d_GW, Zn, O and H, at 450 eV, in a periodic amorphous cell of about 72 metal atoms, made self-consistent at the one k-point (¼, ¼, ¼). Each run begins with a rough one in PBEsol, which in a charged cell gives a BRMIX warning, as it starts from neutral atoms. Every run is a single point at a structure that r²SCAN relaxed in our DFT code, in a cell that a learned potential had quenched. A defect's structure is a minimum from a search about one site. It needn't be the lowest there, nor its charge the stable one. The cell has one defect for about 100 O, and a uniform background cancels any charge. Its O are matched to the perfect film's by the least movement, which also names any vacant site, and a distance from the defect is from the nearest of that site and its H. r²SCAN and LAK are meta-GGAs, and HSE06 is a screened hybrid. A hyperfine coupling, as ESR or ENDOR sees it, is between the cell's one unpaired electron and a nucleus, with the atoms at rest, scalar relativity and no spin–orbit coupling. It has an isotropic (Fermi contact) part and a dipolar one, and its principal values include both. The core's polarisation is included for O, and left out for the metals. The nuclear g-factors are 5.586 for ¹H, −0.758 for ¹⁷O, 1.231 for ¹¹⁵In, 1.344 for ⁶⁹Ga and 0.350 for ⁶⁷Zn, from PySCF's table. An atom's spin is that within its own sphere, so the atoms' spins add up to less than one, and H's small sphere holds only about 37% of a neutral H atom's. The spread is the share of the atoms over which the spin lies, by the participation ratio of their spins' sizes. The pattern's standard deviation is that in field of all the ESR lines together, resolved splittings included, from the couplings of all the cell's In, Ga and H, taken as those isotopes, over all directions, at a g of 2 and in a much greater field. It isn't one line's width, and where one nucleus gives most of it, ESR may see separate lines. In, Ga and Zn count as bonded to O within 2.65, 2.35 and 2.5 Å, and to H within 2.45, 2.2 and 2.25, and H to O within 1.3. Such a form is almost never the stable one, and many sites have none. Of about 2,100, 99% lay over the mean of the two neighbouring charges in HSE06, and a neutral H atom by 1.7 to 3.2 eV. In eight small radicals in r²SCAN, each element's largest principal values were on average within 3% of those of PySCF with all electrons. In another, whose spin lies in a p orbital of O, r²SCAN's isotropic part there was 50% too large, and HSE06's 4%. At a Zn with spin in its d shell, the core's term that is left out can exceed the isotropic coupling. In six defects' cells in r²SCAN, four k-points moved the largest isotropic coupling by at most 3%, though in three the gap closed, so a larger cell, which wasn't tried, might not hold the electron so. LAK's and HSE06's values are at r²SCAN's structure, and would differ at their own. No second code has repeated a film. Against the largest principal values at ten nuclei, of interstitial Zn in ZnSe, H in CaF₂, muonium in MgO and the radicals ZnH, GaO and InO, HSE06's median miss was 5%, with eight within 30%, which passes our bars of 15% and three quarters. r²SCAN's was 5%, and LAK's 6%. But the only Ga and In among them, in GaO and InO, were 46 and 68% too small in HSE06, 30 and 44% in r²SCAN, and 10 and 12% in LAK. We found no measured coupling of a vacancy, or in a film."], "members": [{"member": "cell 3, site 84, Ga 58 (3 O)", "r²SCAN": 1815.0, "LAK": 1890.0, "HSE06": 1811.0}, {"member": "cell 4, site 98, Ga 54 (4 O)", "note": "Its form is shallow in r²SCAN, and may ionise in a larger cell. Its form relaxes to another structure in HSE06, and ionises."}, {"note": "Its form is a separate and much higher structure. Its form relaxes to another structure in HSE06."}, {"member": "cell 7, site 106, Ga 51 (2 O and 1 H)", "note": "Its form is shallow in r²SCAN, and may ionise in a larger cell. Its form lies over another that a wider search found at its site. Its form is a separate and much higher structure. Its form relaxes to another structure in HSE06.", "r²SCAN": 2039.0, "LAK": 2194.0, "HSE06": 2098.0}, {"member": "cell 7, site 164, Ga 58 (3 O)", "note": "Its form is shallow in r²SCAN, and may ionise in a larger cell.", "r²SCAN": 964.0, "LAK": 1034.0, "HSE06": 1002.0}]}]}